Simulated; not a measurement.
{"material": "amorphous SiO₂/largely crystalline HfO₂ with an oxide layer of 75% Mg and 25% Ca", "family": "dipole layers between amorphous silica and largely crystalline hafnia", "design": {"dopant": "Mg", "codopant": "Ca", "share": 25}, "added_cations_1e14_per_cm2": {"Ca": 1.81, "Mg": 5.44}, "method": "Learned potentials made this structure. NEP89 quenched the two films, and PET-MAD relaxed them, and then, with every mass set to 25 u, melted the middle of the stack at 5000 K, held it at 3200 K for 4.5 ps, cooled it to 1400 K in 9 ps and then to 100 K, and relaxed it. r²SCAN at 500 eV (PAW, Γ point, dipole correction) then relaxed it for up to 12 steps, towards 0.12 eV/Å. Atoms tagged 0 stayed where the potentials put them, and those tagged 2 moved as one body. The undoped stacks' and crystalline oxides' values were calculated beforehand in the DFT code, with the same PAW files. A threshold shift is the vacuum step of a blank, which is the same stack with a layer of HfO₂, less this stack's.", "check_against_measurements": "This method missed its check: for six elements, differences between mean shifts were 0.32 V off, where 0.25 was allowed and predicting no change gives 0.44. That supports a large change's direction, and not its size. The other quantities are unchecked. No measured shift was compared for Ca.", "limits": "There is no silicon channel, gate metal or fixed charge, and the layer was put at the interface by hand. The potentials have no explicit long-range electrostatics. PET-MAD's energies favour large dipoles more than r²SCAN's do, so it probably exaggerates differences between layers. The slab's free faces can set its gap. The melt's height is fixed by an assumed volume for each oxide, which the added thickness mostly repeats.", "note": "This is one small glass. Its step scatters from glass to glass by 0.6 to 1.2 V, depending on the layer, so only the mean of many is a prediction. A state's shares are as the DFT code divides it among the atoms, and another division would give other shares.", "zero_of_the_shifts": "The blank only adds HfO₂ to HfO₂, which should shift nothing, yet its vacuum step lies 0.26 ± 0.05 V from that of the stack with no layer, for an unknown cause. So the zero of these shifts is unsure by about that much, and those from the blank were mostly more negative than the measured ones.", "threshold_shift_of_all_cells_V": {"mean": -0.391, "standard_error": 0.074, "cells": 128, "mean_from_the_stack_with_no_layer": -0.126}, "r2SCAN": {"vacuum_step_hafnia_less_silica_eV": -2.216, "slab_gap_eV": 2.894, "highest_filled_state_shares": {"O": 0.94, "Si": 0.04, "Hf": 0.0, "Mg": 0.02, "Ca": 0.0}, "lowest_empty_state_shares": {"O": 0.39, "Si": 0.0, "Hf": 0.58, "Mg": 0.03, "Ca": 0.0}, "threshold_shift_V": 0.572, "largest_force_left_eV_per_angstrom": 0.076, "dopants": {"Ca": {"effective_coordination_number": 4.79, "oxygen_bond_angstrom": 2.308, "share_of_its_oxygens_on_Si": 0.64, "share_of_its_oxygens_on_Hf": 0.55}, "Mg": {"effective_coordination_number": 4.26, "oxygen_bond_angstrom": 2.003, "share_of_its_oxygens_on_Si": 0.67, "share_of_its_oxygens_on_Hf": 0.58}}, "Si_O_Si_bridges": 39, "oxygens_on_one_Si": 18, "O_O_bonds": 0}, "structure_from_the_learned_potentials": {"cell_angstrom": [10.5, 10.5, 28.0], "elements": "O O O O O O Si Si Si O O O Si O Si Si Si Si O O O O O Si O O O Si O O Si O O O Si O O O Si O O Si O O O O O Si Si O Si O O O O O Si O O Si O Si O Si Si Si O O Si O O O O Hf Hf O Hf Hf O O Hf O O O Hf O O O O O O O Hf O Hf O O O O O Hf Hf O O O Hf Hf Hf O Hf O Hf O O O Hf O Hf O O O O O Hf O O O O O Hf O O Hf O Hf O O O Hf O O Hf Hf O O O O Mg O Ca Mg Ca Mg O O Mg Mg O Mg O", "tags": "1100110000001101000110000111010110110110110000010000101110000101010101111222211212222121212221212122212221121111211212122121111222121111111122121111111111111111", "positions_angstrom": [[0.243, 5.092, 12.286], [2.871, 4.635, 10.024], [2.245, 6.961, 5.826], [9.739, 0.756, 5.039], [1.13, 7.677, 12.657], [6.276, 10.352, 10.431], [4.377, 3.445, 6.607], [8.325, 4.834, 6.388], [2.793, 5.748, 6.754], [3.972, 4.904, 5.975], [1.731, 2.239, 8.677], [9.006, 8.667, 5.367], [3.32, 0.85, 11.114], [2.452, 10.292, 11.951], [6.05, 4.673, 8.615], [6.205, 0.714, 11.811], [5.438, 9.182, 6.444], [8.047, 7.608, 6.164], [8.058, 1.578, 6.81], [2.557, 2.294, 11.092], [3.146, 7.109, 10.683], [2.16, 9.079, 7.576], [0.265, 2.458, 6.616], [9.608, 6.411, 8.398], [4.755, 3.789, 8.168], [6.916, 3.965, 9.781], [3.149, 5.907, 16.975], [0.779, 8.118, 14.14], [3.973, 8.956, 5.768], [8.734, 3.912, 11.559], [6.451, 1.424, 6.688], [6.916, 2.143, 11.643], [4.851, 4.7, 15.24], [10.213, 9.863, 7.246], [9.981, 4.774, 10.914], [0.417, 3.755, 10.099], [1.187, 9.284, 5.169], [5.312, 5.88, 9.453], [1.554, 2.38, 15.135], [9.506, 5.06, 7.5], [9.482, 5.985, 9.965], [3.69, 8.779, 15.408], [5.422, 9.258, 8.087], [1.712, 4.614, 7.226], [3.032, 2.526, 6.494], [6.487, 8.022, 6.037], [5.645, 2.652, 5.976], [3.681, 6.078, 9.581], [9.346, 2.083, 5.95], [3.34, 6.514, 8.067], [2.411, 8.58, 6.041], [6.914, 4.845, 7.234], [4.617, 1.03, 12.123], [8.411, 7.38, 7.773], [0.669, 9.373, 9.712], [0.272, 6.902, 15.189], [1.947, 3.256, 9.946], [0.404, 7.352, 8.17], [8.251, 6.157, 5.451], [1.647, 2.975, 7.248], [6.047, 0.08, 5.884], [3.786, 5.896, 15.472], [5.942, 1.275, 8.221], [7.082, 3.741, 11.395], [10.173, 9.781, 5.625], [5.368, 0.03, 9.092], [8.738, 3.546, 5.466], [3.87, 0.373, 9.662], [0.667, 8.96, 8.19], [6.376, 4.652, 12.479], [1.49, 0.754, 15.465], [2.941, 2.289, 14.245], [0.893, 6.722, 18.025], [2.06, 4.448, 21.428], [9.057, 4.442, 21.434], [0.308, 0.306, 21.137], [0.313, 7.031, 22.53], [7.246, 10.449, 18.471], [5.486, 9.549, 19.228], [7.311, 5.557, 21.15], [6.682, 0.341, 14.988], [7.311, 0.308, 21.144], [5.562, 5.888, 22.961], [0.292, 3.028, 20.946], [3.809, 1.778, 22.53], [9.081, 3.844, 19.377], [2.058, 0.638, 22.947], [2.452, 5.625, 14.615], [5.557, 3.076, 22.914], [8.614, 7.255, 18.059], [2.068, 8.331, 22.893], [3.827, 8.28, 20.941], [0.304, 1.78, 22.529], [8.313, 4.098, 14.699], [3.818, 7.033, 22.529], [3.323, 9.006, 16.977], [9.064, 8.329, 22.907], [7.966, 1.684, 17.738], [2.064, 5.892, 22.953], [2.052, 3.078, 22.896], [5.563, 9.693, 21.425], [10.356, 8.205, 18.721], [9.06, 0.633, 22.954], [3.813, 0.308, 21.135], [5.568, 8.33, 22.904], [7.181, 3.149, 18.909], [8.888, 2.965, 16.175], [5.563, 4.442, 21.437], [8.925, 9.735, 19.301], [3.902, 2.096, 19.003], [2.123, 4.264, 19.279], [4.184, 2.801, 15.898], [5.555, 0.633, 22.952], [7.452, 4.239, 17.233], [4.418, 7.355, 15.129], [7.307, 1.779, 22.536], [4.365, 3.507, 17.744], [9.059, 9.692, 21.427], [6.82, 10.417, 13.062], [9.066, 5.886, 22.958], [3.817, 3.029, 20.948], [7.105, 9.674, 16.636], [3.815, 5.555, 21.145], [1.692, 0.275, 17.597], [5.846, 1.538, 19.128], [5.797, 4.577, 19.375], [2.086, 3.421, 16.278], [9.051, 3.076, 22.912], [7.305, 3.026, 20.951], [2.061, 9.697, 21.421], [0.104, 1.676, 17.398], [0.31, 5.554, 21.144], [3.977, 8.419, 18.786], [3.567, 1.158, 17.198], [0.472, 3.152, 18.782], [5.108, 6.871, 18.364], [8.513, 1.158, 15.2], [2.244, 8.826, 14.639], [1.162, 5.568, 16.435], [0.128, 9.418, 17.153], [0.307, 8.279, 20.944], [7.316, 7.033, 22.536], [6.978, 6.156, 17.721], [7.317, 8.278, 20.946], [10.062, 9.159, 14.331], [7.012, 6.524, 15.847], [5.885, 2.056, 15.325], [9.637, 3.93, 13.365], [0.12, 2.836, 14.605], [8.742, 7.925, 15.79], [1.76, 8.645, 11.066], [2.334, 5.785, 12.367], [3.916, 5.182, 18.673], [4.55, 10.004, 14.816], [2.037, 9.338, 19.199], [6.654, 5.03, 14.408], [3.0, 0.295, 13.779], [1.92, 1.564, 19.165], [10.12, 0.148, 15.532], [10.28, 4.259, 17.082]]}, "structure_after_r2SCAN": {"cell_angstrom": [10.5, 10.5, 28.0], "elements": "O O O O O O Si Si Si O O O Si O Si Si Si Si O O O O O Si O O O Si O O Si O O O Si O O O Si O O Si O O O O O Si Si O Si O O O O O Si O O Si O Si O Si Si Si O O Si O O O O Hf Hf O Hf Hf O O Hf O O O Hf O O O O O O O Hf O Hf O O O O O Hf Hf O O O Hf Hf Hf O Hf O Hf O O O Hf O Hf O O O O O Hf O O O O O Hf O O Hf O Hf O O O Hf O O Hf Hf O O O O Mg O Ca Mg Ca Mg O O Mg Mg O Mg O", "tags": "1100110000001101000110000111010110110110110000010000101110000101010101111222211212222121212221212122212221121111211212122121111222121111111122121111111111111111", "positions_angstrom": [[0.296, 5.093, 12.291], [2.936, 4.632, 10.017], [2.245, 6.961, 5.826], [9.739, 0.756, 5.039], [1.283, 7.648, 12.654], [6.334, 10.333, 10.411], [4.377, 3.445, 6.607], [8.325, 4.834, 6.388], [2.793, 5.748, 6.754], [3.972, 4.904, 5.975], [1.731, 2.239, 8.677], [9.006, 8.667, 5.367], [3.384, 0.854, 11.126], [2.519, 10.297, 11.967], [6.05, 4.673, 8.615], [6.293, 0.7, 11.788], [5.438, 9.182, 6.444], [8.047, 7.608, 6.164], [8.058, 1.578, 6.81], [2.629, 2.302, 11.083], [3.194, 7.113, 10.673], [2.16, 9.079, 7.576], [0.265, 2.458, 6.616], [9.608, 6.411, 8.398], [4.755, 3.789, 8.168], [6.934, 3.968, 9.771], [3.368, 5.822, 16.933], [0.971, 8.066, 14.149], [3.973, 8.956, 5.768], [8.81, 3.878, 11.526], [6.451, 1.424, 6.688], [6.99, 2.129, 11.612], [5.051, 4.614, 15.226], [10.213, 9.863, 7.246], [10.034, 4.787, 10.912], [0.495, 3.792, 10.102], [1.187, 9.284, 5.169], [5.341, 5.899, 9.436], [1.758, 2.317, 15.13], [9.506, 5.06, 7.5], [9.503, 5.986, 9.968], [3.898, 8.699, 15.394], [5.422, 9.258, 8.087], [1.712, 4.614, 7.226], [3.032, 2.526, 6.494], [6.487, 8.022, 6.037], [5.645, 2.652, 5.976], [3.715, 6.087, 9.568], [9.346, 2.083, 5.95], [3.34, 6.514, 8.067], [2.411, 8.58, 6.041], [6.914, 4.845, 7.234], [4.701, 1.004, 12.12], [8.411, 7.38, 7.773], [0.695, 9.375, 9.714], [0.486, 6.837, 15.184], [2.007, 3.257, 9.935], [0.404, 7.352, 8.17], [8.251, 6.157, 5.451], [1.647, 2.975, 7.248], [6.047, 0.08, 5.884], [3.989, 5.818, 15.426], [5.942, 1.275, 8.221], [7.157, 3.722, 11.369], [10.173, 9.781, 5.625], [5.4, 0.024, 9.092], [8.738, 3.546, 5.466], [3.909, 0.363, 9.676], [0.667, 8.96, 8.19], [6.476, 4.631, 12.472], [1.688, 0.691, 15.459], [3.151, 2.218, 14.25], [1.134, 6.653, 18.007], [2.275, 4.363, 21.415], [9.272, 4.356, 21.421], [0.523, 0.221, 21.123], [0.528, 6.946, 22.516], [7.465, 10.371, 18.46], [5.698, 9.464, 19.208], [7.526, 5.472, 21.136], [6.886, 0.271, 14.974], [7.526, 0.222, 21.13], [5.778, 5.802, 22.947], [0.508, 2.943, 20.932], [4.024, 1.693, 22.516], [9.298, 3.781, 19.362], [2.273, 0.553, 22.933], [2.654, 5.536, 14.574], [5.772, 2.991, 22.9], [8.833, 7.162, 18.045], [2.283, 8.246, 22.879], [4.042, 8.195, 20.928], [0.52, 1.694, 22.515], [8.475, 3.997, 14.674], [4.033, 6.948, 22.515], [3.556, 8.91, 16.968], [9.279, 8.243, 22.893], [8.203, 1.598, 17.758], [2.279, 5.806, 22.939], [2.267, 2.993, 22.882], [5.779, 9.608, 21.411], [10.585, 8.12, 18.708], [9.275, 0.548, 22.941], [4.028, 0.222, 21.121], [5.783, 8.244, 22.891], [7.397, 3.065, 18.9], [9.075, 2.898, 16.163], [5.778, 4.357, 21.424], [9.134, 9.64, 19.293], [4.126, 1.999, 18.985], [2.326, 4.214, 19.262], [4.392, 2.728, 15.883], [5.77, 0.548, 22.939], [7.664, 4.153, 17.226], [4.621, 7.276, 15.086], [7.522, 1.694, 22.523], [4.578, 3.419, 17.734], [9.274, 9.607, 21.414], [6.943, 10.424, 13.036], [9.281, 5.801, 22.945], [4.032, 2.944, 20.935], [7.341, 9.604, 16.626], [4.03, 5.47, 21.131], [1.895, 0.214, 17.592], [6.064, 1.455, 19.124], [6.01, 4.49, 19.367], [2.287, 3.343, 16.289], [9.266, 2.991, 22.899], [7.52, 2.941, 20.938], [2.277, 9.612, 21.408], [0.31, 1.608, 17.386], [0.525, 5.469, 21.13], [4.195, 8.331, 18.774], [3.777, 1.072, 17.196], [0.688, 3.09, 18.76], [5.328, 6.787, 18.358], [8.713, 1.091, 15.184], [2.443, 8.757, 14.64], [1.376, 5.49, 16.41], [0.344, 9.338, 17.154], [0.522, 8.194, 20.93], [7.531, 6.948, 22.522], [7.197, 6.066, 17.707], [7.532, 8.192, 20.933], [10.248, 9.096, 14.356], [7.222, 6.436, 15.844], [6.112, 1.965, 15.413], [9.775, 3.79, 13.316], [0.334, 2.785, 14.583], [8.95, 7.852, 15.789], [1.828, 8.654, 11.047], [2.416, 5.753, 12.335], [4.133, 5.098, 18.633], [4.753, 9.933, 14.81], [2.255, 9.276, 19.193], [6.832, 4.967, 14.374], [3.184, 0.222, 13.775], [2.136, 1.507, 19.153], [10.318, 0.085, 15.544], [10.479, 4.199, 17.054]]}, "run_times": ["melt and quench of 2 cells with the learned potential PET-MAD, 64 runs (160 atoms): 2,763 to 6,867 s each on 4 vCPUs (AMD EPYC).", "r²SCAN relaxation, 128 runs (160 atoms): 96 to 1,149 s each on 16 vCPUs (AMD EPYC, Intel Xeon).", "HSE06 single point, 4 runs (160 atoms): 396 to 776 s each on 16 vCPUs (AMD EPYC, Intel Xeon)."]}